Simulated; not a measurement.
{"step": "SiClCH3* → CH3* + SiCl*", "face": "Ni(111)", "about": "Part of a network of reactions for the thermal atomic layer deposition of Ni on itself. The slab was cut from the crystal at rev-vdW-DF2's lattice (a = 3.497 Å), and is 6.1 Å thick, with its lowest 50% of atoms held. It's a magnet in rev-vdW-DF2, with up to 0.7 μB on an atom, and the learned potentials that proposed its structures take no spin. In rev-vdW-DF2's tests of this slab with Cl, CO and an adatom, a finer k-mesh than the energies' moved an energy of adsorption by up to 0.01 eV (0.8%), a wider cell (where the site was the same) by 0.007 eV (0.4%), and more held layers by 0.01 eV (0.6%), where the percentages are of those energies' mean size. r²SCAN+rVV10 makes the clean slab a stronger magnet than rev-vdW-DF2 does (0.81 μB an atom against 0.65), and can stand apart on it: counted from CH₄ and H₂, it puts a C atom 0.48 eV higher, against at most 0.13 on the pure metals without spin.", "method": "Plane-wave PAW DFT in our DFT code. rev-vdW-DF2 made the structures and vibrations, from starts that learned potentials proposed, and r²SCAN+rVV10, optB88-vdW and RPBE are single points on those structures. optB88-vdW is close kin to rev-vdW-DF2, so their agreement shows little, and RPBE has no dispersion, so it binds large fragments too weakly. A star marks what is adsorbed. Each fragment is alone in its cell on a clean face, where a film that grows is crowded and rough. Energies are electronic, with no zero-point energy unless they say so. The slab is Ni64, with its lowest 32 atoms held, in a cell of 0.85 nm² by 22.5 Å, with a dipole correction. Its k-mesh is 2×2 shifted for structures and 3×3 shifted for energies, which are extrapolated from a Gaussian smearing of 0.2 eV. Each energy had a search for lower electronic states. rev-vdW-DF2's also tested for a magnet, and the other methods have spin only where it found one. Wavenumbers are with the slab held still, so by the reduced mass the stretch of a bond to one of its atoms is too low, by up to about half where that atom is much the lighter. Reactants and products are each at their lowest found, and apart, from runs that aren't among those timed here. Atoms count as bonded within 1.22 times the sum of their covalent radii plus 0.1 Å, and hollows of different stacking aren't told apart.", "search": "The learned potential PET-MAD began 18 scans and 40 guesses with the bonds half made, and refined the lowest, which it also tried at 24 other places. Another learned potential climbed from 32 copies of the lowest tops. DFT tried 2 of the lowest paths, and a lower one may exist. Moves between sites and conformers are taken to be faster than the step. One calculator jumped between all these structures, which is the likely cause of any warning on its trajectory's energy.", "known_errors": ["Against 15 barriers of small molecules on Ru, Rh, Ir and NiAl, derived from measurements (three are those of functionals that match molecular beams, one of them RPBE), the mean absolute error was 0.41 eV (46% of the mean size) in rev-vdW-DF2, 0.50 (55%) in r²SCAN+rVV10, 0.35 (39%) in optB88-vdW and 0.16 (18%) in RPBE. On average rev-vdW-DF2 put the 7 from the gas 0.56 eV (77%) too low, the 5 splittings on the surface 0.29 eV (31%) too low and the 3 recombinations 0.28 eV (22%) too high. In rev-vdW-DF2, 29 differences between them of over 0.2 eV (0.87 on average) were 58% off, and 86% had the right sign. So rev-vdW-DF2 missed our pass mark (0.2 eV and 25%, with differences under 50% off and 85% right in sign). RPBE met it. Trends between faces are barely tested. No measured case had a halogen, a precursor or a large ligand, or was on Mo or a silicide.", "A random 162 steps were searched again on PET-MAD alone, about three times as hard and from another seed. In rev-vdW-DF2 its top was over 0.1 eV lower (about 14% of a typical barrier) in 24, and that much higher in 11. Only 10 of the lower ones were converged saddles that lead to the products, and those were at most 0.5 eV lower.", "As a test of the program alone, VASP made r²SCAN+rVV10 single points on the same structures for 1099 steps of smaller fragments without spin. Its barriers differed from our DFT code's by a mean 0.004 eV (0.6% of their mean size), and by at most 0.03."], "outcome": "The top is a saddle that was converged on DFT's forces, with a negative curvature along its mode. DFT relaxations from its two sides gave the structures before and after it. Those could stop at 0.05 eV/Å, so either may be a shelf and no true minimum.", "top_above_the_reactants_eV": {"rev-vdW-DF2": 0.81, "r²SCAN+rVV10": 0.91, "optB88-vdW": 0.85, "RPBE": 0.88, "range": "0.10 eV, 12% of their mean size (0.10 eV without RPBE)"}, "reaction_energy_eV": {"rev-vdW-DF2": 0.1, "r²SCAN+rVV10": 0.15, "optB88-vdW": 0.2, "RPBE": 0.28, "range": "0.18 eV, 99% of their mean size (0.10 eV without RPBE)", "signs": "agree"}, "rates": {"about": "By transition-state theory, at kT/h over the highest in free energy of the top and the two sides, with no tunnelling, diffusion or count of equivalent paths. Where two fragments meet, a constant is per site, and is to be multiplied by both coverages. The adsorbate's atoms vibrate harmonically on a rigid slab, with imaginary modes and those under 50 cm⁻¹ raised to that, which understates the entropy of what is loosely bound.", "°C": [200, 300, 400], "forward": {"rev-vdW-DF2_zero_point_change_to_the_top_eV": -0.03, "rev-vdW-DF2_prefactor_over_the_top_at_300_°C_per_s": "1.4e+12", "log10_rate_constant_per_s": {"rev-vdW-DF2": [3.9, 5.4, 6.4], "r²SCAN+rVV10": [2.8, 4.5, 5.6], "optB88-vdW": [3.5, 5.0, 6.1], "RPBE": [3.2, 4.7, 5.8], "range": [1.1, 0.9, 0.8], "range_without_RPBE": [1.1, 0.9, 0.8]}}, "backward": {"rev-vdW-DF2_zero_point_change_to_the_top_eV": 0.03, "rev-vdW-DF2_prefactor_over_the_top_at_300_°C_per_s": "7.5e+12", "log10_rate_constant_per_s": {"rev-vdW-DF2": [5.0, 6.4, 7.4], "r²SCAN+rVV10": [4.4, 5.9, 7.0], "optB88-vdW": [5.7, 6.9, 7.8], "RPBE": [6.1, 7.3, 8.2], "range": [1.7, 1.4, 1.2], "range_without_RPBE": [1.3, 1.0, 0.8]}}}, "in_rev-vdW-DF2": {"apart": {"SiClCH3*": "Si to 4 Ni; Cl to 1 Ni", "CH3*": "C to 3 Ni", "SiCl*": "Si to 3 Ni"}, "along_the_path": {"before": {"eV_against_the_top_on_the_structures_mesh": -0.8, "parting_C1–Si5_Å": 1.87, "bonded": "Si to 4 Ni; Cl to 1 Ni"}, "top": {"eV_against_the_top_on_the_structures_mesh": 0.0, "parting_C1–Si5_Å": 2.38, "bonded": "C to 1 Ni; Si to 3 Ni"}, "after": {"eV_against_the_top_on_the_structures_mesh": -0.68, "parting_C1–Si5_Å": 4.34, "bonded": "C to 3 Ni; Si to 3 Ni"}}, "at_the_top": {"bonds_to_the_slab_Å": {"C1–Ni(s)": [2.07], "Si5–Ni(s)": [2.16, 2.16, 2.21]}, "own_bonds_Å": {"C1–H2": 1.1, "C1–H3": 1.11, "C1–H4": 1.1, "C1–Si5": 2.38, "Si5–Cl6": 2.06}, "bader_charge_e": 0.39, "bader_charges_e": {"C1": -0.34, "H2": 0.03, "H3": 0.02, "H4": 0.03, "Si5": 1.35, "Cl6": -0.72}, "work_function_eV": {"clean": 5.33, "with_it": 5.02}, "d_band_centre_of_the_bonded_atoms_when_clean_eV": -1.46, "moment_of_the_cell_μB": {"clean": 41.45, "with_it": 39.97}, "largest_move_of_a_slab_atom_Å": 0.27, "wavenumbers_cm-1": "176i 49 83 101 176 191 229 252 377 567 614 712 1169 1368 1372 2802 2955 3023", "structure_Å": "C1 0.00 0.00 2.25; H2 -0.84 -0.35 2.86; H3 -0.22 1.07 2.04; H4 0.93 -0.02 2.83; Si5 0.19 -2.30 1.64; Cl6 0.28 -2.86 3.62; Ni(s) 0.17 -0.56 0.26; Ni(s) -1.14 -2.79 0.00; Ni(s) 1.50 -2.79 -0.01"}}, "run_times": ["a search for a fragment's poses with the learned potential PET-MAD (70 atoms): 609 s on 16 vCPUs (Intel Xeon).", "a search for a step's saddles with the learned potential PET-MAD (70 atoms): 1,146 s on 16 vCPUs (Intel Xeon).", "rev-vdW-DF2 search for a saddle and its ends in our DFT code, with the learned potential PET-MAD choosing the steps (70 atoms): 1,978 s on 16 vCPUs (Intel Xeon).", "rev-vdW-DF2 relaxation of a slab in our DFT code (64 atoms): 78 s on 16 vCPUs (AMD EPYC).", "rev-vdW-DF2 single point on a slab in our DFT code, with a search for lower electronic states, 3 runs (64 to 70 atoms): 145 to 335 s each on 16 vCPUs (AMD EPYC, Intel Xeon).", "r²SCAN+rVV10 single point on a slab in our DFT code, with a search for lower electronic states, 2 runs (64 to 70 atoms): 477 to 550 s each on 16 vCPUs (AMD EPYC, Intel Xeon).", "optB88-vdW single point on a slab in our DFT code, with a search for lower electronic states, 2 runs (64 to 70 atoms): 147 to 158 s each on 16 vCPUs (AMD EPYC).", "RPBE single point on a slab in our DFT code, with a search for lower electronic states, 2 runs (64 to 70 atoms): 116 to 316 s each on 16 vCPUs (AMD EPYC, Intel Xeon).", "searches for saddles and their ends with a learned potential, and not DFT (70 atoms): 21 s on one shared H100.", "rev-vdW-DF2 force constants of an adsorbate by finite differences in our DFT code (70 atoms): 1,266 s on 16 vCPUs (Intel Xeon)."]}